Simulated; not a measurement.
{"formula": "Ba7Fe7F34", "space_group": "C2/m", "property": "orbital make-up of the electronic states", "method": {"name": "r²SCAN+U (U = 2.5 eV on Fe), with Löwdin's projections of the states", "program": "our DFT code", "known_error": "In our tests on eleven compounds of Cr to Ni, VASP's U, which acts on other orbitals than our DFT code's, gave the d states 1 to 9 points more of the valence edge, in one made the lowest empty state another band's, and moved the d states' centre up by up to 0.4 eV and the anion's p down by up to 0.6 in the five where those were compared, while another choice of orbitals often changes a share by 10 to 60% of itself."}, "notes": ["Our DFT code projects the states on free atoms' orbitals, made orthogonal by Löwdin's method, and our own script averages over energy, so counts and shares are approximate.", "A shell's centre is the mean energy of the middle 80% of its filled states, over all its element's atoms, and its marks are the means around their 10% and 90% points. Its count includes its share of the bonds, so a formally empty shell has one too.", "What a shell has below the lowest energy that is counted, as in the 2s bands of N, O and F, is left out, so its count can be short.", "Energies are from the valence-band top, and states are counted down to −12 eV, or −17 for Ba 5p. A shell may have gaps between its marks, so its centre is a mean and needn't be a level. Weight in a distant band can pull a mark far out, and the centre too.", "The U lowers the filled states of the shell that it acts on and raises the empty ones, so these figures depend on its size.", "The shares of the highest filled and the lowest empty state are means over any states that are degenerate with them. Those within 0.3 eV can differ, since a flatter band nearby can outweigh that state.", "Most metals' empty p shells aren't projected on, so their neighbours' counts and shares take in part of that weight.", "The empty d shell of Ba is projected on for the shares, and not for the counts.", "The d shell of Ba is wide enough to take in part of the neighbours' states, so its weight in the filled states can be too high.", "These states are calculated without spin–orbit coupling, which would split Ba 5p.", "The remaining notes are on the crystal's structure and ground state.", "In our tests on five chlorides and bromides, the gap in r²SCAN with a U was up to 1.5 eV too narrow. We have tested no fluoride, whose gap may be several eV too narrow.", "r²SCAN+U can choose the wrong magnetic order, or give one to a crystal that really has none."], "caution": "The crystal's structure or ground state is in some doubt; see the notes after the results.", "structure": {"cell": {"a": 17.067, "b": 11.383, "c": 7.692, "beta": 101.89}, "sites": [["Ba", "2a", 0, 0, 0], ["Ba", "4i", 0.2641, 0, 0.1312], ["Ba", "8j", 0.1412, 0.2989, 0.2975], ["Fe", "2d", 0, 0.5, 0.5], ["Fe", "4i", 0.1745, 0, 0.5413], ["Fe", "8j", 0.1098, 0.243, 0.7993], ["F", "4i", 0.1133, 0, 0.3025], ["F", "4i", 0.2533, 0, 0.7624], ["F", "4i", 0.4359, 0, 0.6829], ["F", "8j", -0.0004, 0.2053, 0.2026], ["F", "8j", 0.085, 0.3621, 0.6117], ["F", "8j", 0.1087, 0.1233, 0.6111], ["F", "8j", 0.1198, 0.3688, 0.9677], ["F", "8j", 0.134, 0.1304, 0.9958], ["F", "8j", 0.2217, 0.2602, 0.8045], ["F", "8j", 0.2392, 0.1182, 0.4552]], "relaxed_in": "r²SCAN+U (U = 2.5 eV on Fe)", "starting_structure": "a calculated one from the Materials Project"}, "values": {"filled_shells": {"Ba 5p": {"electrons_per_atom": 6.0, "centre_eV": -11.72, "lower_mark_eV": -11.9, "upper_mark_eV": -10.5}, "Fe 3d": {"electrons_per_atom": 5.6, "centre_eV": -7.04, "lower_mark_eV": -8.9, "upper_mark_eV": -2.7}, "F 2p": {"electrons_per_atom": 5.7, "centre_eV": -4.77, "lower_mark_eV": -6.7, "upper_mark_eV": -3.6}}, "shares_within_0.3_eV_of_the_valence_band_top_percent": {"Fe 3d": 95, "F 2p": 5}, "shares_within_0.3_eV_of_the_conduction_band_bottom_percent": {"Fe 3d": 92, "F 2p": 7}, "shares_of_the_highest_filled_state_percent": {"Fe 3d": 95, "F 2p": 5}, "shares_of_the_lowest_empty_state_percent": {"Fe 3d": 93, "F 2p": 7}, "other_spins_edge_below_the_valence_band_top_eV": 1.71, "other_spins_edge_above_the_conduction_band_bottom_eV": 0.1, "top_and_bottom_have_opposite_spins": false}, "ground_state": {"method": "r²SCAN+U", "program": "our DFT code", "energy_above_hull_meV_per_atom": 0, "magnetic_order": "ferrimagnetic", "kind_of_order_is_decided_in_this_method": false}, "notes_on_the_results": {"notes": ["The highest energy at which Ba 5p holds most of the states is −11.54 eV, and the next band begins 2.40 eV above that.", "The remaining notes are on the crystal's structure and ground state.", "The magnetic order is undecided, since the lowest states are too close to rank with confidence.", "The electrons with a U may settle in several states, and this is the lowest that a search found in this cell."]}, "run_times": {"this_property": ["Our DFT code, r²SCAN+U single point with density of states, 2 runs (48 atoms, 36 k-points, 288-point k-mesh for the density of states, spin-polarised): 7.0 to 8.2 min each on 16 vCPUs (AMD EPYC).", "Of these, the runs added for the analysis of the shells (methods run: r²SCAN+U) used 2.2 vCPU-hours.", "Of these, the runs added for the analysis of the band edges (methods run: r²SCAN+U) used 1.9 vCPU-hours.", "A calculation may also rest on runs that weren't added for it."]}}